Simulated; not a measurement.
{"formula": "Bi(SeO3)Cl", "space_group": "P2_12_12_1", "property": "band gap under pressure", "method": {"name": "r²SCAN, from cells of slightly less and more volume with the shape and atoms relaxed, at 0 K", "program": "dft", "known_error": "In our tests of r²SCAN on nine mostly stiff crystals without moments, the gap's dE/d ln V was on average 1.0 eV from the measured one and its dE/dP 7 meV per GPa, though a soft crystal's error per GPa can be many times that."}, "notes": ["The slopes leave out spin–orbit coupling, which can change them.", "The remaining notes are on the crystal's structure and ground state.", "With spin–orbit coupling a gap in r²SCAN is usually too narrow, so it needn't be nearer the real one than the gap without."], "structure": {"cell": {"a": 6.537, "b": 7.998, "c": 8.651}, "sites": [["Bi", "4a", 0.0347, 0.1947, 0.3274], ["Se", "4a", 0.1546, 0.0935, 0.9494], ["Cl", "4a", 0.2477, 0.5175, 0.8553], ["O", "4a", 0.1174, 0.8887, 0.3531], ["O", "4a", 0.1693, 0.8789, 0.9653], ["O", "4a", 0.2346, 0.1549, 0.1286]], "relaxed_in": "r²SCAN", "starting_structure": "a calculated one from the Materials Project"}, "values": {"gap_slope_with_pressure_meV_per_GPa": -84.0, "gap_slope_with_log_volume_eV": 1.76, "least_direct_gap_slope_with_log_volume_eV": 1.51, "hydrostatic_bulk_modulus_GPa": 20.9}, "ground_state": {"method": "r²SCAN", "program": "dft", "energy_above_hull_meV_per_atom": 0, "band_gap_eV": 3.97, "band_gap_with_spin_orbit_eV": 3.36, "magnetic_order": "none"}, "notes_on_the_results": {"notes": ["With 2% less and more volume (steps of 0.02 in ln V), and the shape and atoms relaxed, the pressure changes by +0.44 and −0.40 GPa, which is a bulk modulus of 20.9 GPa. Each 1% of volume changes a by 0.79%, b by 0.16% and c by 0.05%.", "The r²SCAN gap changes by −33 meV when squeezed and by +37 meV when stretched, so dE/d ln V is 1.76 eV and dE/dP is −84.0 meV per GPa.", "The least direct gap changes by −30 meV when squeezed and by +30 meV when stretched, so its dE/d ln V is 1.51 eV and its dE/dP is −72.3 meV per GPa.", "The remaining notes are on the crystal's structure and ground state.", "Without spin–orbit coupling, a wide gap in r²SCAN of an oxide of Bi is typically within about 10% of the measured edge of absorption."]}, "run_times": {"this_property": ["r²SCAN relaxation in a fixed cell, 8 runs (24 atoms, 96 k-points): from 27 s (3 steps) to 72 s (8 steps) on 16 vCPUs (AMD EPYC), summing to 6.1 min.", "r²SCAN single point with band energies, 3 runs (24 atoms, 24 k-points, bands at 47 k-points): 17 to 22 s each on 16 vCPUs (AMD EPYC), summing to 58 s.", "Together these used 1.9 vCPU-hours."]}}